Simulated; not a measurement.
{"subject": "Segregation of S in place of Al to the metastable form of the coincidence interface of NiAl(110) with N-terminated wurtzite AlN(000-1)", "series": ["Guests in place of Al at the metastable form of the coincidence interface of NiAl(110) with N-terminated wurtzite AlN(000-1), in which the guest changes", "S in place of Al at the interfaces of NiAl (CsCl type), in which the other material or the faces that meet changes"], "method": "Plane-wave PAW r²SCAN, at a cutoff of 510 eV, with no spin–orbit coupling, zero-point energy or entropy. The periodic cell has 196 sites and one guest for every 0.93 nm² of the interface, 8.1 Å from its images. Its size is fixed, and its second interface, whose atoms are held, is 14.2 Å away across the NiAl. The learned potential PET-MAD proposed forms at the interface from 69 starts. r²SCAN relaxed 7 of those forms, mostly the likeliest to be lowest. The perfect crystal, in a cell of 128 sites, was searched likewise. Throughout, the perfect crystal included, the guest replaces one Al atom. It may prefer another sort of site, which isn't compared here. A guest beside a vacancy wasn't tried, and a large one may lie lower there. Nor was it tried on the sites of the AlN or inside that, where it may lie lower. Relaxations ran to 0.015 eV/Å, looser than the program's default, on 4 k-points with a Gaussian smearing of 0.25 eV. Each energy is a single point on 26 k-points, at a smearing of 0.15 eV, with a search for lower electronic states, extrapolated to no smearing. In those the program solves a few k-points and interpolates to the rest, which isn't its default, and the search's trials take a coarser mesh. The other cells' meshes are about as dense. The other methods are such single points on r²SCAN's lowest structures, scaled to their own volume of NiAl: PBEsol (480 eV, lengths × 0.9993) and RPBE (480 eV, lengths × 1.0186). Neighbours are an element's atoms up to 1.25 times as far as its nearest. A segregation energy is a form's energy less that of the guest's lowest form in the perfect crystal, so a negative one means that the interface binds it. Whether the guest would dissolve or precipitate isn't tested.", "known_errors": "In our tests on 6 cases at interfaces, twice the area moved the lowest segregation energy by 0.04 eV on average (8% of the mean size, and at most 0.11 eV), and the change in the work of separation by 0.07 eV on average (8% of the mean size, and at most 0.18 eV). Harder searches on other potentials found a form over 0.05 eV lower, in the bulk or at the interface, in none of 20 random cases, and on the faces in 4 of 20. None of those tests had a compound wire or SiO2. ", "lab_check": "Too few measurements could be compared to pass or fail our segregation energies at interfaces. Against the only one, a loosely measured enthalpy at Al's interface with Al₂O₃, r²SCAN bound the guest too weakly, by 57% of the measured size.", "clean_interface": {"method": "r²SCAN", "surface_cells_of_wire_and_partner": [8, 11], "angle_between_their_shortest_lattice_vectors_deg": 12.4, "wire_strain_percent": 0, "partner_principal_strains_percent": [3.7, -2.7], "wire_thickness_A": 14.2, "partner_thickness_A": 10.2, "wire_atoms_in_a_full_layer": 16, "wire_atoms_added_at_the_interface": -4, "wires_outer_layers": [{"atoms": 12, "spacing_from_the_partners_first_layer_A": 1.83}], "pairs_across_the_interface": {"Al-Al": {"shortest_A": 2.63, "within_2.9_A": {"pairs_per_nm2": 5.4, "mean_A": 2.78}}, "Al-N": {"shortest_A": 1.88, "within_2.3_A": {"pairs_per_nm2": 7.5, "mean_A": 1.98}}, "Ni-Al": {"shortest_A": 2.69, "within_2.94_A": {"pairs_per_nm2": 6.5, "mean_A": 2.8}}, "Ni-N": {"shortest_A": 1.95, "within_2.34_A": {"pairs_per_nm2": 6.5, "mean_A": 2.01}}}, "work_of_separation_J_m2": 3.93, "parted_face": "The faces keep the interface's own arrangement or number of atoms, so they aren't both perfect.", "work_of_adhesion_against_a_perfect_face_J_m2": 3.37, "work_of_parting_one_layer_within_the_wire_J_m2": 3.3, "found_by": "learned potentials' searches over translations and the number of the wire's formula units, with the lowest forms relaxed in r²SCAN. The orientation and termination were chosen, and the interface was kept sharp.", "antisites": "The clean interface already has Ni near a site of the crystal's Al (0.9 Å from the plane). Sites here are named by their atoms in the clean cell. So a guest or vacancy in such an atom's place is really on the other sublattice, and its binding includes that antisite's removal, while the other element in its place restores the crystal's order."}, "doubts": ["Some of these results are doubtful; see the notes after them."], "in_the_perfect_crystal": [{"form": "in place of Al", "r²SCAN": {"site_without_the_guest": {"neighbours": "8 Ni at a mean 2.48 Å and 6 Al at a mean 2.86 Å", "Voronoi_volume_A3": 11.7}, "guest_to_neighbours_A": {"Ni": [2.27, 2.28, 2.42, 2.43, 2.45, 2.46, 2.71, 2.74], "Al": [2.77, 2.78, 2.91, 2.95, 3.06, 3.07]}, "guest_Voronoi_volume_A3": 11.6, "largest_move_of_the_host_A": 0.08, "guest_Bader_charge_e": -0.79}}], "at_the_interface": [{"form": "in place of Al, 1.5 Å from the plane", "such_places_per_nm2": 1.08, "r²SCAN": {"site_without_the_guest": {"neighbours": "2 N at a mean 2.17 Å, 6 Ni at a mean 2.53 Å and 5 Al at a mean 2.94 Å", "Voronoi_volume_A3": 11.9}, "guest_off_that_site_A": 0.81, "guest_to_neighbours_A": {"Ni": [2.16, 2.19, 2.2, 2.23], "Al": [2.47, 2.51], "N": [2.97, 3.0, 3.59]}, "guest_Voronoi_volume_A3": 12.2, "largest_move_of_the_host_A": 0.32, "guest_Bader_charge_e": -1.03, "segregation_energy_eV": -2.07}}, {"form": "off its site, 1.6 Å from the plane, with one Al site left empty 1.5 Å away", "such_places_per_nm2": 1.08, "r²SCAN": {"site_without_the_guest": {"neighbours": "7 Ni at a mean 2.46 Å and 4 Al at a mean 2.89 Å", "Voronoi_volume_A3": 14.1}, "guest_off_that_site_A": 1.5, "guest_to_neighbours_A": {"Ni": [2.19, 2.2, 2.21], "Al": [2.55, 2.64, 3.12]}, "guest_Voronoi_volume_A3": 15.6, "largest_move_of_the_host_A": 0.3, "guest_Bader_charge_e": -0.97, "segregation_energy_eV": -1.69}}, {"form": "in place of Al, 1.4 Å from the plane (the roomiest site)", "such_places_per_nm2": 1.08, "r²SCAN": {"site_without_the_guest": {"neighbours": "1 N at a mean 1.91 Å and 4 Ni at a mean 2.55 Å", "Voronoi_volume_A3": 16.0}, "guest_off_that_site_A": 0.63, "guest_to_neighbours_A": {"Ni": [2.19, 2.22, 2.38, 2.46], "Al": [2.5, 2.56], "N": [2.9, 3.1, 3.21]}, "guest_Voronoi_volume_A3": 15.7, "largest_move_of_the_host_A": 0.41, "guest_Bader_charge_e": -0.92, "segregation_energy_eV": -1.64}}, {"form": "off its site, 1.6 Å from the plane, with one Al site left empty 1.8 Å away", "such_places_per_nm2": 1.08, "r²SCAN": {"site_without_the_guest": {"neighbours": "7 Ni at a mean 2.44 Å and 4 Al at a mean 2.86 Å", "Voronoi_volume_A3": 13.4}, "guest_off_that_site_A": 1.77, "guest_to_neighbours_A": {"Ni": [2.17, 2.19, 2.2], "Al": [2.47, 2.76, 2.89, 3.06]}, "guest_Voronoi_volume_A3": 15.3, "largest_move_of_the_host_A": 0.85, "guest_Bader_charge_e": -1.01, "segregation_energy_eV": -1.6}}, {"form": "in place of Al, 1.3 Å from the plane", "such_places_per_nm2": 1.08, "r²SCAN": {"site_without_the_guest": {"neighbours": "1 N at a mean 1.91 Å and 5 Ni at a mean 2.54 Å", "Voronoi_volume_A3": 14.1}, "guest_off_that_site_A": 1.02, "guest_to_neighbours_A": {"Ni": [2.12, 2.13, 2.21, 2.25, 2.41], "Al": [2.38], "N": [2.9, 2.98, 3.01]}, "guest_Voronoi_volume_A3": 12.2, "largest_move_of_the_host_A": 1.42, "guest_Bader_charge_e": -0.84, "segregation_energy_eV": -1.4}}, {"form": "off its site, 1.4 Å from the plane, with one Al site left empty 2.2 Å away", "such_places_per_nm2": 1.08, "r²SCAN": {"site_without_the_guest": {"neighbours": "1 N at a mean 1.90 Å and 4 Ni at a mean 2.54 Å", "Voronoi_volume_A3": 14.9}, "guest_off_that_site_A": 2.18, "guest_to_neighbours_A": {"Ni": [2.21, 2.27, 2.45], "Al": [2.33, 2.57, 2.83], "N": [2.9, 3.01, 3.32]}, "guest_Voronoi_volume_A3": 16.4, "largest_move_of_the_host_A": 1.11, "guest_Bader_charge_e": -1.09, "segregation_energy_eV": -1.2}}, {"form": "off its site, 1.6 Å from the plane, with one Al site (the tightest) left empty 1.6 Å away", "such_places_per_nm2": 1.08, "r²SCAN": {"site_without_the_guest": {"neighbours": "8 Ni at a mean 2.47 Å and 6 Al at a mean 2.88 Å", "Voronoi_volume_A3": 11.7}, "guest_off_that_site_A": 1.62, "guest_to_neighbours_A": {"Ni": [2.16, 2.19, 2.19], "Al": [2.34, 2.55]}, "guest_Voronoi_volume_A3": 14.4, "largest_move_of_the_host_A": 1.06, "guest_Bader_charge_e": -1.04, "segregation_energy_eV": -1.09}}], "lowest_form": {"segregation_energy_eV": {"r²SCAN": -2.07, "PBEsol": -1.56, "RPBE": -1.78}, "agreement": "The methods agree on the sign. In r²SCAN, PBEsol and RPBE the interface binds the guest. They span 0.51 eV, or 25% of the largest."}, "cohesion": {"method": "The cell is parted between its two materials by 13 Å of vacuum, with a dipole correction, and relaxed. The change in the work of separation is the guest's energy on the faces less that in its lowest form at the interface (Rice and Wang's measure), so a positive one strengthens it and a negative one embrittles it. This is ideal brittle parting, with no plasticity, and it matters only as far as the guest gathers there. r²SCAN relaxed 5 of the potential's forms on the faces. The two materials stay joined at the cell's second interface.", "lab_check": "This sort missed its lab check, of the sign of a guest's effect on adhesion. With the guest in the lowest form that counted on either face, r²SCAN (in some cases r²SCAN+rVV10) had the right sign in 12 of 13 cases where it lowers a measured adhesion, and in 6 of 11 where it raises one (3 of 11 before we found values on oxides' faces unsound, and stopped counting them). With the guest kept on the wire's face those were 9 of 13 and 9 of 11. Most of the measurements are loose, and a bare face can be far more reactive than a real one.", "doubts": ["Some of these results are doubtful; see the notes after them."], "with_the_guest_on_the_face_of_the_wire": {"form": "0.9 Å beyond the outermost plane of the face of NiAl, with one Al site left empty 2.6 Å away", "r²SCAN": {"site_without_the_guest": {"neighbours": "4 Ni at a mean 2.47 Å and 3 Al at a mean 2.76 Å"}, "guest_off_that_site_A": 2.61, "guest_to_neighbours_A": {"Ni": [2.16, 2.26], "Al": [2.24]}, "largest_move_of_the_host_A": 1.02, "guest_Bader_charge_e": -1.09, "change_in_work_function_eV": 0.11, "segregation_energy_eV": -3.74}, "change_in_work_of_separation_eV_per_guest": {"r²SCAN": -1.67, "PBEsol": -1.55, "RPBE": -1.69}, "at_this_coverage": {"r²SCAN": {"J_m2": -0.29, "percent_of_the_clean_work": -7.3}}, "agreement": "The methods agree on the sign. In r²SCAN, PBEsol and RPBE it lowers the work of this parting, which may not be the easiest. They span 0.14 eV, or 8% of the largest."}, "with_the_guest_on_the_face_of_the_other_material": "No form there counted, so there's no value, though that parting may be the easier one.", "notes_on_the_results": {"doubts": ["In r²SCAN, PBEsol and RPBE, on the faces, the cell without the guest is magnetic, and the guest can change its moments.", "The clean NiAl parts more easily within itself, so this isn't where the joint would break, and its own atoms may also gain by staying on the other face.", "So its faces are metastable, and the value of a guest that disturbs them is unsure by up to about 0.6 eV."]}}, "structure": {"about": "The lowest form at the interface, relaxed in r²SCAN, in Å, from the guest outwards. The interface is normal to z.", "cell": [[0.0, 8.099, 0.0], [-11.454, 0.0, 0.0], [0.189, -0.338, 24.454]], "atoms": "S 0.00 0.00 0.00; Ni -1.77 0.12 -1.22; Ni 1.77 -0.13 -1.29; Ni 1.43 1.57 0.57; Ni -1.21 -1.79 0.56; Al -0.04 2.09 -1.33; Al 0.18 -2.11 -1.34; Ni -1.69 2.09 0.60; Ni 1.81 -2.26 0.61; N -0.92 -1.27 2.53; N 1.24 1.05 2.53; Al 0.84 -0.74 2.98; Al 0.02 0.01 -3.31; N -1.90 1.71 2.53; Al 3.54 0.10 0.61; Al -3.58 0.19 0.64; Al -2.89 -1.97 -1.31; Al -0.16 2.16 3.07; Al -2.21 -0.04 3.06; Al 2.94 1.98 -1.37; N 2.22 -1.94 2.47; Al -3.00 2.15 -1.32; Al 3.05 -2.12 -1.34; Al 0.08 4.01 0.73; Ni -1.37 -2.03 -3.32; Ni -1.40 2.02 -3.33; Ni 1.42 2.03 -3.33; Ni 1.46 -1.98 -3.38; Ni -1.44 -3.97 -1.20; Ni 1.59 3.96 -1.17; Al -2.83 0.00 -3.41; Al -1.23 -2.97 3.11; Al 2.94 1.49 3.04; Al 2.89 0.01 -3.44; Ni -4.36 0.04 -1.53; N -3.96 -0.44 2.37; Ni 4.38 -0.03 -1.55; N 0.15 3.95 2.59; Al -2.88 -3.77 0.70; N 4.26 0.23 2.34; Al 3.20 3.75 0.69; N 0.87 -0.78 4.92; Al 1.89 -3.67 3.10; Al 3.98 -1.55 2.97; N -2.97 -3.47 2.54; Al 0.04 4.06 -3.31; N 3.29 3.27 2.50; Ni -4.58 2.61 0.62; Al -3.30 2.85 3.08; N -0.17 2.15 4.98; N -2.26 -0.05 4.95; Ni -1.39 0.01 -5.40; Ni 1.44 0.01 -5.41; Al -4.34 -2.22 2.96; Al 1.21 0.97 5.50; Al -0.87 -1.23 5.52; Al 0.02 -2.01 -5.39; Al 0.03 2.03 -5.38; Ni -4.27 -2.04 -3.36; Ni -4.27 2.04 -3.40; Ni 4.33 2.03 -3.40; Ni 4.34 -2.04 -3.39; N 2.98 1.43 4.94; N -1.22 -3.01 5.01; Al -2.83 4.07 -3.33; Al 2.87 4.05 -3.37; Ni -4.36 -3.97 -1.35; Al -1.92 1.70 5.53; Ni 4.38 3.99 -1.45; N -5.04 2.43 2.49; Al -5.68 -1.96 -1.28; Al 5.70 2.00 -1.32; Al -5.42 0.69 2.94; Al 2.24 -1.95 5.51; Al -2.82 -2.02 -5.38; Al -2.82 2.03 -5.38; Al 2.89 -2.01 -5.40; Al 2.87 2.04 -5.40; N 3.99 -1.53 4.89; N 5.39 -2.70 2.42; N 1.92 -3.73 4.98; Ni 5.58 -3.36 0.60; N -3.30 2.88 4.97; Al -5.70 0.01 -3.50; Al 0.17 3.91 5.54; Al -4.01 -0.50 5.49; Ni -1.39 4.05 -5.36; Ni 1.44 4.07 -5.37; Ni -4.24 0.01 -5.44; N -4.34 -2.24 4.89; Al 5.07 3.65 3.02; Ni 4.31 0.02 -5.45; Al 4.33 0.22 5.49; Al -2.98 -3.45 5.50; Al 3.31 3.19 5.52; N -5.39 0.66 4.87; Al 0.02 0.02 -7.42; N 1.20 0.98 7.40; N -0.88 -1.21 7.43; Al -5.69 4.05 -3.41; Ni -1.40 2.05 -7.40; Ni 1.45 -2.01 -7.42; Ni -1.42 -2.00 -7.44; Al -5.05 2.42 5.49; Ni 1.46 2.03 -7.44; N -1.93 1.73 7.43; N 5.05 3.63 4.93; Al -2.83 0.02 -7.42; Ni -4.24 4.05 -5.38; Al 2.89 0.01 -7.43; N 2.24 -1.94 7.42; Ni 4.31 4.07 -5.39; Al 0.87 -0.76 8.02; Al -5.68 -2.02 -5.42; Al 5.37 -2.71 5.48; Al -5.71 2.04 -5.43; Al -0.18 2.16 7.98; Al -2.26 -0.03 7.99; N 0.17 3.93 7.44; N -4.01 -0.48 7.39; Al 0.02 4.07 -7.40; N 4.33 0.24 7.39; Al -1.23 -2.97 7.95; Al 2.95 1.43 7.95; N -2.98 -3.43 7.41; N 3.30 3.20 7.42; Ni -4.26 2.04 -7.42; Ni -4.25 -2.01 -7.45; Ni 4.34 -2.01 -7.42; Ni 4.32 2.04 -7.46; Al -2.83 4.07 -7.39; Al 2.89 4.06 -7.40; Al 1.92 -3.71 7.98; Al 3.99 -1.51 8.00; Al -3.31 2.91 7.99; N -5.05 2.45 7.40; Al -4.36 -2.24 7.94; Al -5.69 0.01 -7.44; N 5.36 -2.69 7.39; Ni -1.42 0.04 -9.41; Ni 1.45 0.01 -9.41; Al -5.39 0.70 7.96; Al 0.03 2.05 -9.45; Al 0.00 -2.00 -9.47; N 0.87 -0.79 9.94; Al -2.85 2.05 -9.45; Al 2.91 -2.01 -9.44; N -0.19 2.15 9.88; Al 5.05 3.65 7.99; Al 2.91 2.03 -9.49; Al -2.85 -1.99 -9.53; N -2.26 -0.06 9.91; Al -5.69 4.07 -7.39; Ni -1.43 4.08 -9.41; Ni 1.47 4.07 -9.41; Ni -4.26 0.04 -9.44; N 2.94 1.39 9.84; N -1.23 -3.00 9.85; Ni 4.34 -0.01 -9.44; Al -0.89 -1.27 10.51; Al 1.20 1.00 10.53; N 1.94 -3.75 9.89; N 3.99 -1.52 9.91; N -3.30 2.90 9.91; Al -1.93 1.70 10.57; N -4.36 -2.27 9.83; Al 2.26 -2.01 10.58; Ni -4.27 4.06 -9.38; Ni 4.36 4.06 -9.39; Al 0.16 -4.18 10.38; Al -4.01 -0.54 10.45; Al -5.66 -2.01 -9.49; N -5.37 0.66 9.86; Al -5.71 2.03 -9.48; Al 4.33 0.26 10.48; Al -2.98 -3.42 10.45; Al 3.32 3.11 10.45; Al 0.03 0.03 -11.44; Ni 1.50 -2.00 -11.42; N 5.06 3.62 9.90; Ni -1.46 2.07 -11.44; Ni 1.44 2.04 -11.51; Al 2.87 0.01 -11.43; Al -2.81 0.04 -11.48; Ni -1.40 -1.98 -11.60; Al -5.03 2.38 10.55; Al 0.03 4.07 -11.36; Al 5.37 -2.72 10.55; Al 2.91 4.08 -11.37; Ni 4.38 -2.03 -11.46; Al -2.85 4.06 -11.40; Ni -4.31 2.05 -11.49; Ni 4.31 2.00 -11.64; Ni -4.24 -1.98 -11.71; Al -5.70 0.02 -11.45; Al -5.69 4.07 -11.42"}, "notes_on_the_results": {"doubts": ["The clean interface is only metastable. "]}, "run_times": ["relaxations with the learned potential PET-MAD, which propose the guest's sites, 3 runs (128 to 196 atoms): 72 to 503 s each on 16 vCPUs (AMD EPYC, Intel Xeon).", "r²SCAN relaxation, 15 runs (128 to 196 atoms): 128 to 1,125 s each on 8 vCPUs (AMD EPYC, Intel Xeon).", "r²SCAN single point, with a search for lower electronic states, in the DFT code, 2 runs (128 to 196 atoms): 36 to 162 s each on one H200.", "r²SCAN single point, with a search for lower electronic states, in the DFT code, 5 runs (128 to 196 atoms): 599 to 1,295 s each on 16 vCPUs (AMD EPYC, Intel Xeon).", "PBEsol stresses of the perfect crystal, for its lattice, in the DFT code (2 atoms): 5 s on 16 vCPUs (AMD EPYC).", "PBEsol single point, with a search for lower electronic states, in the DFT code, 2 runs (128 to 196 atoms): 82 to 325 s each on 16 vCPUs (AMD EPYC).", "PBEsol single point, with a search for lower electronic states, in the DFT code, 3 runs (128 to 196 atoms): 19 to 79 s each on one H200.", "RPBE stresses of the perfect crystal, for its lattice, in the DFT code (2 atoms): 7 s on 16 vCPUs (AMD EPYC).", "RPBE single point, with a search for lower electronic states, in the DFT code, 2 runs (128 to 196 atoms): 105 to 670 s each on 16 vCPUs (AMD EPYC, Intel Xeon).", "RPBE single point, with a search for lower electronic states, in the DFT code, 2 runs (128 to 196 atoms): 23 to 122 s each on one H100.", "r²SCAN single point, with a search for lower electronic states, in the DFT code, in which at least one calculation stopped for want of memory, 4 runs (196 atoms): 896 to 3,411 s each on 16 vCPUs (AMD EPYC, Intel Xeon).", "r²SCAN single point, with a search for lower electronic states, in the DFT code, 5 runs (196 atoms): 511 to 2,651 s each on 32 vCPUs (AMD EPYC, Intel Xeon).", "RPBE single point, with a search for lower electronic states, in the DFT code, 2 runs (196 atoms): 23 to 96 s each on one H200.", "r²SCAN relaxation (196 atoms): 29 s on one H200.", "r²SCAN relaxation, 4 runs (196 atoms): 801 to 1,221 s each on 16 vCPUs (AMD EPYC).", "r²SCAN relaxation, 2 runs (196 atoms): 43 to 46 s each on one H100.", "r²SCAN single point, with a search for lower electronic states, in the DFT code (196 atoms): 186 s on one H100.", "PBEsol single point, with a search for lower electronic states, in the DFT code (196 atoms): 83 s on one H100.", "PBEsol single point, with a search for lower electronic states, in the DFT code (196 atoms): 2,472 s on 32 vCPUs (AMD EPYC 9755).", "RPBE single point, with a search for lower electronic states, in the DFT code (196 atoms): 926 s on 32 vCPUs (Intel Xeon)."]}